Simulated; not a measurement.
{"what": "The passage of one Pb atom through monolayer 1T-ZrS₂ with no defect.", "series": ["Metals through monolayer 1T-ZrS₂ with no defect (the metal changes)", "Pb through openings in monolayer 1T-ZrS₂ (the opening changes)", "Pb through sheets with no defect (the sheet changes)"], "method": "Plane-wave PAW DFT in our DFT code, with a smooth cutoff about 330 eV, Gaussian smearing of 0.01 eV, a dipole correction and a search for lower electronic states at each minimum and top. Structures, and every value that names no other method, are from r²SCAN+rVV10 on Γ alone, at its own lattice constant. The values of HSE06+rVV10, rev-vdW-DF2, RPBE are single points at those structures, and not their own minima or saddles. HSE06's rVV10 has our DFT code's own fitted damping. RPBE has no dispersion. Each value under energies includes the change that r²SCAN+rVV10 gave on a Γ-centred 3×3 k-mesh. The periodic cell is neutral, with one guest, and the sheet free-standing, with no substrate, metal film or field. Energies are static, with no zero-point or thermal terms, and with collinear spin and no spin–orbit coupling.", "search": "The learned potential PET-MAD-S 1.6 proposed the structures: it dropped the atom on up to ten spots of each face (or of one, where they're alike) and put it at 16 random places in the sheet, all within 2.4 Å of the cell's middle, and relaxed 5 ways through, of which 2 had their minima relaxed in DFT. The minima and tops given here were then relaxed in r²SCAN+rVV10, with every atom free and the cell fixed, the tops by a climbing elastic band. The atom was also dropped on any of the usual sites that those lacked in r²SCAN+rVV10 itself. The path is the lowest over all those hops, which may be joined through copies by symmetry. Hops that looked far lower than the highest weren't climbed. No path was tried on which the atom stays behind in place of one of the sheet's, so a lower route may exist. The landings and the path were chosen on the coarser k-mesh. In choosing the deepest minimum, one more within 0.15 eV of the lowest was also compared on the finer one.", "lab_check": "The barriers are unchecked, as we found no measured one for a metal's passage through a known opening. Against related measurements, mostly on supported sheets or bulk crystals, r²SCAN+rVV10 missed two of our marks. Taking a top under the free atom's energy plus 0.3 eV as passable, it gave 4 of 5 reported outcomes (3 of them inferred with DFT's help), but not the only one that was blocked, Au at bilayer silica. For K on graphene it gave a binding 46% (0.46 eV) stronger, and a height just over 7% lower, than those on graphite, against marks of 25% and 7%. It met our marks on 6 bond lengths in graphene's holes (1.2% off on average; 4 are EXAFS fits of N-doped carbon powders) and on adatoms' sites and magnetism (5 of 6 right, but not Co's site).", "known_errors": "The search can miss a lower path or minimum. A second one, with other random starts and twice the effort, moved 5 of 58 random cases' barriers by over 0.1 eV: one down by 0.4 eV (53%), and four up by 8 to 14%. Another learned potential led DFT to a barrier over 0.1 eV lower in 2 of 27 (by 4 to 5%), and to such a deeper minimum in 1 of 28 (by 7% of its binding). Cells about twice as large moved 10 barriers by 0.05 eV on average (1.5% of their mean, but 45% of the smallest), and their binding energies by up to 7%, though the cases that depend most on the k-mesh weren't among them. In 4 cases VASP, on the same structures, differed by up to 0.02 eV in the barrier (at most 8%) and up to 0.13 eV in the binding energy (29% of that one).", "definitions": "A minimum counts if the guest has pulled none of the sheet's atoms from its place, or else only where no other was found. A landing is the lowest such one that an atom dropped from that side relaxed into, which can lie within the sheet, or at which the proposed paths stopped at over 1.9 Å from the middle on that side, if the way from there has the same top. A barrier is the path's top over that landing, so it leaves out the energy to get away again afterwards. The binding energy is the free atom's and the empty sheet's, less that of the deepest minimum that counts, which needn't lie on the path. A height is over the sheet's middle plane, as that lies about the atom. The solid metal is fcc Pb.", "doubts": ["Some of these results are doubtful; see the notes after them."], "empty_sheet": {"cell": "Zr16S32", "unstrained_lattice_constant_A": 3.678, "faces_are_alike": true, "widest_straight_channel_radius_to_the_nuclei_A": 1.21, "cell_moment_muB": {"r²SCAN+rVV10": 0.0, "HSE06+rVV10": 0.0, "rev-vdW-DF2": 0.0, "RPBE": 0.0}, "highest_filled_and_lowest_empty_level_from_the_upper_vacuum_eV": {"r²SCAN+rVV10": [-6.78, -5.27], "HSE06+rVV10": [-7.12, -5.12]}}, "free_atom_moment_muB": {"r²SCAN+rVV10": 2.0, "HSE06+rVV10": 2.0, "rev-vdW-DF2": 2.0, "RPBE": 2.0}, "outcome": "In r²SCAN+rVV10 the cell's moment is 2 μB at the upper landing and 0 at the top, so the barrier assumes that the spin changes freely on the way.", "energies": {"barrier_from_above_eV": {"r²SCAN+rVV10": 4.59, "HSE06+rVV10": 4.4, "rev-vdW-DF2": 4.32, "RPBE": 4.27}, "binding_energy_eV": {"r²SCAN+rVV10": 2.33, "HSE06+rVV10": 2.24, "rev-vdW-DF2": 2.59, "RPBE": 1.99}, "top_over_the_free_atom_eV": {"r²SCAN+rVV10": 2.26, "HSE06+rVV10": 2.16, "rev-vdW-DF2": 1.73, "RPBE": 2.28}, "deepest_minimum_over_the_solid_metal_eV": {"r²SCAN+rVV10": 0.77}, "top_over_the_solid_metal_eV": {"r²SCAN+rVV10": 5.36}}, "agreement": {"barrier_from_above": "The 4 functionals span 0.32 eV (7% of r²SCAN+rVV10's value), and agree on the sign.", "binding_energy": "The 4 functionals span 0.60 eV (26% of r²SCAN+rVV10's value), and agree on the sign.", "top_over_the_free_atom": "The 4 functionals span 0.55 eV (24% of r²SCAN+rVV10's value), and agree on the sign."}, "rates": {"about": "log₁₀ of the passages a second of an atom at the upper landing, by Arrhenius's law with an assumed, and not calculated, attempt frequency of 10¹³ per second. It leaves out getting away on the far side, and the atom's leaving by easier ways.", "at_100_C": {"r²SCAN+rVV10": -49.0, "HSE06+rVV10": -46.4, "rev-vdW-DF2": -45.3, "RPBE": -44.7, "spread_in_decades": 4.3}, "at_400_C": {"r²SCAN+rVV10": -21.4, "HSE06+rVV10": -19.9, "rev-vdW-DF2": -19.3, "RPBE": -19.0, "spread_in_decades": 2.4}}, "landing_from_above": {"height_A": 3.35, "nearest_neighbours_A": {"S": [2.68, 2.69, 2.69], "Zr": [3.5]}, "guest_hirshfeld_moment_muB": 0.04, "guest_bader_charge_e": 1.08, "largest_move_of_a_sheet_atom_A": 0.38, "cell_moment_muB": {"r²SCAN+rVV10": 2.0, "HSE06+rVV10": 2.0, "rev-vdW-DF2": 2.0, "RPBE": 2.0}, "about_the_moments": "On the finer k-mesh r²SCAN+rVV10 gives the cell 0.0 μB, so these moments, and the splitting of any levels, come partly from the coarser one.", "highest_filled_and_lowest_empty_level_from_the_upper_vacuum_eV": {"r²SCAN+rVV10": [-4.64, -4.54], "HSE06+rVV10": [-4.65, -4.38]}}, "top_of_the_path": {"height_A": -1.33, "nearest_neighbours_A": {"S": [2.58], "Zr": [2.87, 2.9, 3.22]}, "guest_hirshfeld_moment_muB": 0.0, "guest_bader_charge_e": 0.43, "sheet_bonds_opened": ["S–Zr from 2.57 to 5.31 Å", "S–Zr from 2.57 to 3.80 Å", "S–Zr from 2.57 to 3.16 Å", "S–Zr from 2.57 to 4.16 Å"], "largest_move_of_a_sheet_atom_A": 1.82, "cell_moment_muB": {"r²SCAN+rVV10": 0.0, "HSE06+rVV10": 0.0, "rev-vdW-DF2": 0.0, "RPBE": 0.0}, "highest_filled_and_lowest_empty_level_from_the_upper_vacuum_eV": {"r²SCAN+rVV10": [-5.71, -5.18], "HSE06+rVV10": [-5.9, -5.04]}, "energy_of_bending_the_sheet_alone_eV": 4.46}, "path": {"about": "From above to below, in r²SCAN+rVV10, without the finer mesh. Energies count from the landing from above, and the images' include the smearing's entropy.", "steps": [{"minimum_eV": 0.0, "height_A": 3.35, "nearest_neighbours_A": {"S": [2.68, 2.69, 2.69], "Zr": [3.5]}}, {"hop": "climbed", "top_eV": 4.29, "images_height_A": [3.35, 2.83, 1.5, 0.84, -0.15, -1.33, -2.64, -2.59, -3.35], "images_eV": [0.0, 2.19, 4.08, 4.23, 4.21, 4.29, 2.43, 2.06, 0.0], "images_cell_moment_muB": [2.0, 2.0, 0.0, 0.0, 0.0, 0.0, 0.0, 0.0, 2.0]}, {"minimum_eV": 0.0, "height_A": -3.35, "nearest_neighbours_A": {"S": [2.68, 2.69, 2.69], "Zr": [3.5]}}], "higher_paths_tops_eV": [4.43]}, "structures": {"about": "Cartesian positions in Å, from r²SCAN+rVV10, of the guest and of 24 of the sheet's atoms about its way.", "cell": [[14.714, 0.0, 0.0], [-7.357, 12.742, 0.0], [0.0, 0.0, 17.0]], "empty": ["Zr -0.92 1.59 0.00", "S 0.92 0.53 1.44", "S -0.92 -0.53 -1.44", "Zr -2.76 4.78 0.00", "S -0.92 3.72 1.44", "S -2.76 2.65 -1.44", "Zr 0.92 -1.59 0.00", "S 2.76 -2.65 1.44", "S 0.92 -3.72 -1.44", "Zr 2.76 1.59 0.00", "S 4.60 0.53 1.44", "S 2.76 -0.53 -1.44", "Zr 0.92 4.78 0.00", "S 2.76 3.72 1.44", "S 0.92 2.65 -1.44", "Zr 4.60 -1.59 0.00", "S -4.60 -2.65 1.44", "Zr -4.60 1.59 0.00", "S -2.76 0.53 1.44", "S -4.60 -0.53 -1.44", "Zr -0.92 -4.78 0.00", "Zr -2.76 -1.59 0.00", "S -0.92 -2.65 1.44", "S -2.76 -3.72 -1.44"], "landing_from_above": ["Pb -0.92 1.59 3.12", "Zr -0.92 1.59 -0.38", "S 0.85 0.57 1.38", "S -0.92 -0.61 -1.55", "Zr -2.83 4.82 -0.05", "S -0.92 3.64 1.38", "S -2.83 2.70 -1.55", "Zr 0.92 -1.67 -0.05", "S 2.73 -2.63 1.46", "S 0.91 -3.77 -1.42", "Zr 2.82 1.63 -0.05", "S 4.56 0.54 1.46", "S 2.75 -0.53 -1.42", "Zr 0.99 4.82 -0.05", "S 2.71 3.69 1.46", "S 0.99 2.69 -1.56", "Zr 4.60 -1.60 0.00", "S -4.58 -2.63 1.46", "Zr -4.67 1.63 -0.05", "S -2.69 0.57 1.37", "S -4.59 -0.52 -1.42", "Zr -0.92 -4.80 0.10", "Zr -2.76 -1.67 -0.05", "S -0.92 -2.61 1.46", "S -2.74 -3.77 -1.43"], "top_of_the_path": ["Pb -0.49 0.25 -1.19", "Zr -1.06 1.94 1.10", "S 0.92 0.56 1.71", "S -1.21 -1.49 -2.95", "Zr -2.78 4.91 0.39", "S -0.93 4.17 2.06", "S -2.64 2.70 -0.85", "Zr 1.25 -2.03 -1.04", "S 2.53 -2.60 1.01", "S 1.03 -4.29 -1.99", "Zr 2.65 1.61 0.33", "S 4.60 0.43 1.53", "S 2.94 -0.30 -1.59", "Zr 0.92 4.88 0.36", "S 2.81 3.75 1.70", "S 0.80 2.77 -1.00", "Zr 4.64 -1.53 -0.06", "S -4.27 -2.55 1.03", "Zr -4.54 1.65 0.45", "S -2.90 0.71 2.03", "S -4.64 -0.22 -1.43", "Zr -0.89 -4.90 -0.36", "Zr -2.83 -1.96 -1.17", "S -0.88 -2.32 0.40", "S -2.96 -4.26 -1.90"]}, "notes_on_the_results": {"doubts": ["The finer k-mesh moved r²SCAN+rVV10's binding energy from 2.60 to 2.33 eV, so it probably depends on the cell's size too. On that mesh the guest leaves a band partly filled, which at this coverage costs an energy that a lone atom wouldn't pay.", "The finer k-mesh moved r²SCAN+rVV10's barrier from 4.29 to 4.59 eV, so it probably depends on the cell's size too. On that mesh the guest leaves a band partly filled, which at this coverage costs an energy that a lone atom wouldn't pay."]}, "run_times": ["relaxation with r²SCAN+rVV10 in our DFT code (3 atoms): 7 s on 8 vCPUs (AMD EPYC).", "starting structures, relaxed by the learned potential PET-MAD-S 1.6 (48 atoms): 31 s on 4 vCPUs (AMD EPYC).", "r²SCAN+rVV10 relaxations in our DFT code, with searches for lower electronic states, 7 runs (48 to 49 atoms): 28 to 166 s each on 16 vCPUs (AMD EPYC).", "a search for resting places and paths, by the learned potential PET-MAD-S 1.6 (49 atoms): 416 s on 8 vCPUs (AMD EPYC).", "r²SCAN+rVV10 climbing elastic band in our DFT code, with a search for lower electronic states at its top, 2 runs (49 atoms): 807 to 869 s each on 16 vCPUs (AMD EPYC).", "single points in our DFT code, with searches for lower electronic states, by r²SCAN+rVV10, rev-vdW-DF2, RPBE, 5 runs (1 to 49 atoms): 110 to 536 s each on 16 vCPUs (AMD EPYC, Intel Xeon 6975P-C).", "HSE06+rVV10 single point in our DFT code, started from r²SCAN+rVV10's, with searches for lower electronic states, 2 runs (49 atoms): 35 to 50 s each on one H100.", "single points in our DFT code, with searches for lower electronic states, by r²SCAN+rVV10 (48 atoms): 48 s on 16 vCPUs (Intel Xeon).", "HSE06+rVV10 single point in our DFT code, started from r²SCAN+rVV10's, with searches for lower electronic states, 2 runs (1 to 48 atoms): 18 to 26 s each on one H200.", "r²SCAN+rVV10 relaxation of the solid metal in our DFT code (1 atoms): 10 s on 8 vCPUs (AMD EPYC)."]}